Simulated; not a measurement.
{"formula": "NbFePd14", "space_group": "P4/mmm", "property": "electric field gradients and quadrupole couplings", "method": {"name": "r²SCAN", "program": "our DFT code", "known_error": "In our tests on 74 crystals, none a known magnet or with a U, 83 quadrupole couplings lay typically 10% from the measured ones, but small ones can be far off, and in four salts with nearly degenerate d orbitals Fe's Mössbauer splittings were mostly 1.6 to 3 times too large."}, "notes": ["The gradients are for atoms at rest. Vzz is the tensor's principal value of largest size. A coupling is the size of eQVzz/h, for the isotope's tabulated quadrupole moment Q (Stone, IAEA, INDC(NDS)-0833, 2021). A site's number counts its element's sites in the structure's order.", "The gradients are those of the magnetic state, whose order, uneven filling of the orbitals or slight distortion can give a site a gradient or an asymmetry that the structure's symmetry forbids. Where it makes a site's atoms differ, the largest is given. An NQR line leaves out the hyperfine field of that order, which would split it.", "The remaining notes are on the crystal's structure and ground state.", "r²SCAN puts the magnetic metals Cr, Fe and Co too low in energy beside many of their compounds, so one that has been made can seem unstable, most of all where that element is among its competing phases.", "r²SCAN can give a metal moments that are too large, or that the real one lacks, and can choose the wrong order."], "caution": "Some of these results are doubtful; see the notes after them.", "values": {"sites": {"Nb": {"Vzz_1e21_V_per_m2": -1.82, "asymmetry": 0.0, "Vzz_axis": "along c", "isotope": "93Nb", "quadrupole_coupling_size_MHz": 14.1, "highest_NQR_line_MHz": 2.35}, "Fe": {"Vzz_1e21_V_per_m2": -2.47, "asymmetry": 0.0}, "Pd1": {"Vzz_1e21_V_per_m2": -1.39, "asymmetry": 0.0, "isotope": "105Pd", "quadrupole_coupling_size_MHz": 22.1, "highest_NQR_line_MHz": 6.64}, "Pd2": {"Vzz_1e21_V_per_m2": -3.38, "asymmetry": 0.0, "isotope": "105Pd", "quadrupole_coupling_size_MHz": 53.9, "highest_NQR_line_MHz": 16.2}, "Pd3": {"Vzz_1e21_V_per_m2": 0.65, "asymmetry": 0.09, "isotope": "105Pd", "quadrupole_coupling_size_MHz": 10.4, "highest_NQR_line_MHz": 3.12}, "Pd4": {"Vzz_1e21_V_per_m2": 7.47, "asymmetry": 0.68, "isotope": "105Pd", "quadrupole_coupling_size_MHz": 119, "highest_NQR_line_MHz": 33.3}, "Pd5": {"Vzz_1e21_V_per_m2": 4.37, "asymmetry": 0.79, "isotope": "105Pd", "quadrupole_coupling_size_MHz": 69.7, "highest_NQR_line_MHz": 19.1}}}, "structure": {"cell": {"a": 5.548, "c": 7.75}, "sites": [["Nb", "1a", 0, 0, 0], ["Fe", "1c", 0.5, 0.5, 0], ["Pd", "1b", 0, 0, 0.5], ["Pd", "1d", 0.5, 0.5, 0.5], ["Pd", "2e", 0, 0.5, 0.5], ["Pd", "2f", 0, 0.5, 0], ["Pd", "8r", 0.2503, 0.2503, 0.2422]], "relaxed_in": "r²SCAN", "starting_structure": "a calculated one from the Alexandria database"}, "ground_state": {"method": "r²SCAN", "program": "our DFT code", "energy_above_hull_meV_per_atom": 37, "magnetic_order": "ferromagnetic"}, "notes_on_the_results": {"notes": ["By Löwdin's projections, Nb's d orbitals hold 3.93 electrons, and dxy + dx²−y² − (dxz + dyz)/2 − dz² is −0.03, with z along the axis of Vzz. These counts move charge from anions to cations, so they compare only between sites with like neighbours, and to about 0.03 electron. A positive imbalance makes Vzz more positive, but uneven p orbitals, which aren't counted, often outweigh it.", "The gradient at Pd1, Pd2, Pd3, Pd4 and Pd5 is what is left of large parts that cancel. In our repeats of gradients over 0.3 × 10²¹ V/m² that passed our other checks, our DFT code's and VASP's sizes differed by over a quarter at 3 of 36 sites of Pd and 12 of 55 of Pt.", "At Fe, Pd1, Pd2, Pd3, Pd4 and Pd5, a coarser mesh of k-points may change the gradient by up to a quarter, or by 0.04 × 10²¹ V/m² where it is small."]}, "run_times": {"this_property": ["Our DFT code, r²SCAN single point with electric field gradients, 2 runs (16 atoms, spin-polarised): 95 s (392 k-points) and 2.4 min (768 k-points) on 16 vCPUs (Intel Xeon).", "Our DFT code, r²SCAN single point (16 atoms, 864 k-points, spin-polarised): 3.1 min on 16 vCPUs (Intel Xeon).", "Together these used 1.9 vCPU-hours."]}}